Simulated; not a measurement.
{"material": "amorphous Ti₆₆Ga₃₄ oxide", "family": "optical oxide films and glasses", "design": {"base": "Ti", "second": "Ga", "second_percent": 34, "third": null, "third_percent": 0, "fourth": null, "fourth_percent": 0}, "nominal_atomic_percent": {"Ga": 12.01, "O": 64.66, "Ti": 23.32}, "method": "One cell of this glass, which learned potentials quenched from the melt and DFT then relaxed. One cell's values scatter about the glass's. Springs kept the hot anions from pairing. So fast a quench leaves more disorder than a real glass has, and the composition may really crystallise or unmix. VASP then calculated the cells in r²SCAN+rVV10 at one k-point, without spin. A cell counts as relaxed if no force is over 0.15 eV/Å. A learned potential proposes how the ions follow a strain or a field, and directions in which it slides are pinned. That can leave one cell's modulus a fifth too high. The moduli are Voigt's averages, an upper bound. Neighbours are counted within 1.32 times the cation's usual distance to its three nearest anions, and their means are over the cations. The mean bond length averages each kind of bond's median. The formation energy is from the elements' crystals and molecules, whose runs had their own cutoff and k-meshes, with no correction. The electrons' responses are plain r²SCAN's. The spectrum is of independent electrons on a finer mesh, with the empty bands raised by HSE06's shift. Tauc's line is fitted where α is 30,000 to 200,000 per cm, and no gap is given where it ends well below the cells' lowest transitions. The index is at 633 nm, from ε∞ in a finite field, with that spectrum's dispersion.", "check_against_measurements": {"summary": "Against measurements on dense films and bulk glasses of oxides and oxynitrides, this method's mean error, and its root-mean-square error in a change, were: density 1% low and 5% (45 cases); Young's modulus 18% low and 21% (29 cases); index 1% high and 3% (34 cases); dielectric constant κ 3% low and 37% (76 cases); Tauc gap 13% low and 23% (31 cases, and 1 with no value). Over amorphous materials of all sorts, they were 1% high and 2% for 50 bond lengths, and 1% high and 13% for 53 coordination numbers. No formation energy or thermal conductivity was compared.", "properties": {"density": {"bar": "met", "least_change_taken_as_resolved": "12%"}, "Young's modulus": {"bar": "missed, with an error in a change of 21% (23% among films), against a bar of 11% and 64% for predicting no change", "least_change_taken_as_resolved": "26%"}, "refractive index": {"bar": "missed, with an error in a change of 4.1% among films, against a bar of 3.5% and 19% for predicting no change", "least_change_taken_as_resolved": "7%"}, "dielectric constant κ": {"bar": "missed, with an error in a change of 37% (45% among films), against a bar of 15% and 90% for predicting no change", "least_change_taken_as_resolved": "57%"}, "Tauc gap": {"bar": "missed, with an error in a change of 23%, against a bar of 9% and 39% for predicting no change", "least_change_taken_as_resolved": "26%"}, "mean bond length": {"bar": "missed, with an error in a change of 2.7% among films, against a bar of 2% and 22% for predicting no change", "least_change_taken_as_resolved": "4%"}, "mean coordination number": {"bar": "missed, with an error in a change of 13% (15% among films), against a bar of 10% and 69% for predicting no change", "least_change_taken_as_resolved": "17%"}}}, "atoms_in_the_cell": {"Ga": 12, "O": 64, "Ti": 23}, "density_g_per_cm3": 4.273, "youngs_modulus_gpa": 113.9, "mean_coordination": 5.257, "mean_bond_length_angstrom": 1.927, "formation_energy_ev_per_atom": -2.903, "static_dielectric_constant": 25.888, "refractive_index": 2.222, "tauc_gap_ev": 4.158, "bulk_modulus_gpa": 93.659, "shear_modulus_gpa": 43.898, "electronic_dielectric_constant": 4.69, "hse06_gap_between_levels_at_gamma_ev": 4.336, "failures": [], "structure_from_the_learned_potential": {"cubic_cell_side_angstrom": 10.455, "positions_angstrom": {"Ga": [[8.853, 2.588, 0.671], [1.485, 0.955, 10.297], [1.376, 7.032, 6.086], [8.482, 3.543, 8.085], [2.909, 0.141, 5.344], [1.145, 3.746, 10.278], [10.291, 9.674, 5.573], [9.061, 5.681, 5.829], [7.757, 10.092, 0.664], [6.374, 6.397, 7.831], [7.656, 8.383, 5.951], [0.881, 3.995, 7.225]], "O": [[1.507, 5.505, 9.554], [9.75, 0.624, 4.509], [2.506, 4.034, 1.175], [9.009, 5.959, 4.042], [3.104, 4.156, 4.206], [8.964, 1.811, 7.213], [10.197, 3.91, 8.625], [6.349, 5.277, 0.26], [4.88, 8.242, 3.884], [3.801, 7.036, 9.951], [7.585, 6.184, 2.15], [0.999, 4.708, 3.26], [6.507, 0.404, 7.845], [5.812, 3.635, 3.573], [8.623, 0.934, 1.728], [4.639, 5.671, 2.356], [10.143, 9.08, 2.83], [5.417, 5.866, 5.16], [5.943, 8.508, 6.551], [7.887, 6.745, 6.747], [1.31, 10.137, 9.071], [8.778, 10.362, 9.654], [2.937, 1.754, 4.403], [3.531, 9.011, 6.239], [0.339, 5.553, 6.388], [4.801, 3.128, 6.163], [2.101, 2.536, 9.08], [7.846, 8.502, 4.179], [1.185, 10.328, 1.467], [4.553, 6.314, 7.366], [0.051, 7.923, 5.242], [3.458, 0.98, 7.282], [5.954, 10.369, 0.375], [3.527, 8.962, 1.206], [3.135, 1.22, 0.735], [2.718, 4.345, 7.203], [2.448, 6.966, 2.403], [1.36, 10.218, 6.389], [10.172, 4.618, 0.824], [5.733, 7.816, 1.206], [8.149, 3.713, 1.978], [4.252, 4.434, 9.151], [6.871, 4.621, 8.23], [10.297, 6.763, 1.972], [9.693, 3.229, 3.871], [1.957, 7.544, 7.803], [2.957, 6.533, 5.318], [8.146, 8.432, 1.273], [1.119, 1.795, 2.867], [8.826, 9.542, 6.769], [8.857, 6.596, 9.819], [5.002, 0.423, 5.348], [2.441, 9.755, 3.646], [8.531, 3.976, 6.208], [0.957, 7.988, 0.158], [0.172, 2.17, 0.322], [7.763, 2.707, 9.645], [7.199, 1.862, 4.878], [0.751, 2.747, 5.872], [5.786, 3.054, 1.038], [6.374, 7.632, 9.254], [4.943, 2.11, 9.298], [4.105, 9.469, 8.697], [4.715, 1.213, 2.683]], "Ti": [[9.65, 4.803, 2.693], [4.065, 4.816, 5.701], [1.272, 8.38, 1.824], [5.397, 2.147, 4.587], [0.023, 6.367, 0.061], [4.95, 1.418, 0.825], [2.322, 9.376, 7.878], [5.048, 10.18, 7.056], [8.283, 0.355, 8.03], [10.176, 0.467, 2.66], [2.809, 5.082, 2.521], [3.623, 2.655, 8.076], [4.72, 8.616, 10.246], [4.563, 7.534, 5.509], [3.183, 5.946, 8.732], [4.316, 7.57, 2.338], [6.401, 4.569, 2.148], [8.729, 7.625, 2.929], [7.281, 6.93, 0.32], [5.927, 3.777, 9.666], [1.397, 3.068, 4.23], [8.882, 2.345, 5.269], [2.783, 0.761, 2.659]]}}, "structure_relaxed_by_dft": {"cubic_cell_side_angstrom": 10.48, "positions_angstrom": {"Ga": [[8.892, 2.662, 0.7], [1.497, 0.962, 10.303], [1.38, 7.03, 6.07], [8.498, 3.53, 8.101], [2.931, 0.136, 5.361], [1.158, 3.751, 10.304], [10.339, 9.69, 5.57], [9.068, 5.673, 5.836], [7.776, 10.153, 0.668], [6.393, 6.418, 7.852], [7.679, 8.398, 5.951], [0.891, 3.999, 7.24]], "O": [[1.512, 5.515, 9.586], [9.787, 0.626, 4.516], [2.513, 4.055, 1.199], [9.007, 5.957, 4.042], [3.137, 4.15, 4.214], [8.964, 1.801, 7.218], [10.224, 3.904, 8.64], [6.356, 5.302, 0.276], [4.862, 8.269, 3.902], [3.794, 7.055, 9.961], [7.521, 6.267, 2.184], [1.021, 4.721, 3.309], [6.543, 0.39, 7.857], [5.809, 3.652, 3.589], [8.659, 0.966, 1.735], [4.64, 5.708, 2.376], [10.171, 9.112, 2.801], [5.437, 5.889, 5.154], [5.964, 8.528, 6.561], [7.91, 6.758, 6.763], [1.351, 10.129, 9.106], [8.804, 10.39, 9.668], [2.959, 1.755, 4.42], [3.552, 9.032, 6.269], [0.332, 5.555, 6.39], [4.809, 3.131, 6.166], [2.125, 2.536, 9.111], [7.882, 8.54, 4.179], [1.209, 10.359, 1.464], [4.569, 6.331, 7.371], [0.073, 7.938, 5.206], [3.492, 0.993, 7.317], [5.961, 10.409, 0.391], [3.502, 8.975, 1.216], [3.151, 1.222, 0.743], [2.732, 4.363, 7.218], [2.443, 6.979, 2.415], [1.38, 10.227, 6.416], [10.201, 4.598, 0.847], [5.719, 7.853, 1.2], [8.149, 3.783, 2.012], [4.269, 4.453, 9.162], [6.881, 4.632, 8.26], [10.296, 6.749, 1.993], [9.733, 3.209, 3.867], [1.971, 7.531, 7.796], [2.977, 6.54, 5.313], [8.157, 8.475, 1.268], [1.139, 1.795, 2.867], [8.871, 9.542, 6.773], [8.865, 6.589, 9.885], [5.008, 0.429, 5.372], [2.43, 9.781, 3.654], [8.537, 3.962, 6.21], [0.941, 7.988, 0.173], [0.179, 2.169, 0.328], [7.777, 2.759, 9.704], [7.207, 1.862, 4.858], [0.767, 2.75, 5.883], [5.777, 3.086, 1.057], [6.381, 7.657, 9.283], [4.963, 2.128, 9.334], [4.126, 9.481, 8.71], [4.716, 1.239, 2.697]], "Ti": [[9.709, 4.811, 2.734], [4.099, 4.815, 5.699], [1.278, 8.41, 1.832], [5.38, 2.141, 4.559], [0.013, 6.364, 0.079], [4.967, 1.442, 0.817], [2.333, 9.355, 7.894], [5.07, 10.212, 7.085], [8.321, 0.322, 8.029], [10.209, 0.48, 2.658], [2.813, 5.1, 2.552], [3.65, 2.669, 8.092], [4.702, 8.625, 10.267], [4.574, 7.547, 5.53], [3.189, 5.947, 8.736], [4.312, 7.602, 2.351], [6.398, 4.616, 2.171], [8.731, 7.644, 2.916], [7.274, 6.965, 0.335], [5.944, 3.8, 9.709], [1.415, 3.055, 4.241], [8.883, 2.331, 5.263], [2.797, 0.751, 2.654]]}}, "run_times": ["melt and quench on the learned potential PET-MAD-S 1.6 (with VASP's single points, to correct its pressure), 6 runs (99 to 102 atoms): 6,420 to 7,849 s each on 4 vCPUs (AMD EPYC).", "r²SCAN+rVV10 relaxation in VASP, 6 runs (99 to 102 atoms): 521 to 1,984 s each on 16 vCPUs (AMD EPYC, Intel Xeon).", "r²SCAN response to a field in VASP, 4 runs (99 to 102 atoms): 1,082 to 2,338 s each on 16 vCPUs (AMD EPYC, Intel Xeon).", "r²SCAN+rVV10 force constants in VASP, 4 runs (99 to 102 atoms): 1,449 to 1,934 s each on 16 vCPUs (AMD EPYC).", "r²SCAN+rVV10 elastic constants in VASP, 6 runs (99 to 102 atoms): 1,575 to 4,226 s each on 16 vCPUs (AMD EPYC).", "HSE06 levels in VASP, 4 runs (99 to 102 atoms): 199 to 233 s each on 16 vCPUs (AMD EPYC, Intel Xeon).", "r²SCAN optical spectrum in VASP, 4 runs (99 to 102 atoms): 656 to 1,085 s each on 16 vCPUs (AMD EPYC, Intel Xeon)."]}